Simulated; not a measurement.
{"title": "Dissociative adsorption, on bare β-Si₃N₄(0001): InMe₃ dissociates at its bond to Me", "sort": "dissociative adsorption", "process": "Steps of this sort occur in chemical vapour and atomic layer deposition. These molecules and this surface are one of many combinations that were calculated for comparison, and need not be a working process.", "equation": "InMe₃ → InMe₂* + Me*", "notation": "A star marks what is bound to the surface. Me is methyl.", "surface": "bare β-Si₃N₄(0001)", "molecules": ["InMe₃, trimethylindium (TMIn)"], "series": [{"series": "on several surfaces: InMe₃ dissociates at its bond to Me", "what_changes": "the surface", "here": "bare β-Si₃N₄(0001)"}, {"series": "on bare β-Si₃N₄(0001): MMe₃ dissociates at its bond to Me", "what_changes": "the central atom M", "here": "In"}, {"series": "on bare β-Si₃N₄(0001): InMe₃ loses one Me after another, the first as it arrives from the gas", "what_changes": "the number of ligands already lost", "here": 0}], "method": {"slab": "The slab was cut from the bulk crystal, with five atomic planes. Its lowest layers are held at the bulk's places, and their cut bonds are capped with H. Its top was annealed with the learned potential PET-MAD-S 1.6, and r²SCAN+rVV10 then chose among several forms. The cell has r²SCAN+rVV10's own lattice constants. This is the cleaved face, whose threefold Si and twofold N atoms have states in the gap. The crystal's own narrow channels run straight through the slab, to its held back. For this record DFT relaxed all but the 60 held atoms of the slab's 123 (Si₄₅N₆₀H₁₈), in a periodic cell of 13.16 by 13.16 Å at 120° (1.50 nm²) that is 25 Å high. Any DFT that went into making the slab beforehand, as for its lattice constants, was done in our DFT code, another plane-wave PAW code.", "dft": "Plane-wave PAW DFT in VASP 6.6.1, with a cutoff of 500 eV, the Γ point alone, Gaussian smearing of 0.01 eV and a dipole correction. Each gas is one molecule in a box, at the same cutoff. The PAW datasets are VASP's C_GW_new, H_GW, In_d, N_GW_new and Si, whose projectors are applied in real space on slabs. Structures were converged on r²SCAN+rVV10's own forces, to 0.03 eV/Å unless a doubt says otherwise, by our optimiser, in which a learned potential only chooses the next point. Each energy is then a single point from a fresh start, with its total moment held at a whole number. Where a closed shell on a slab had orbitals that polarise easily, or a narrow gap, a start with opposed moments was tried too, and a triplet if that won, if the gap was narrow or, in r²SCAN+rVV10, if one atom had filled and empty levels close together. A molecule with a small gap was tried at other total moments. Other methods began from r²SCAN+rVV10's moments, and on a slab kept an open shell's total. The lowest state is given, and that search can miss a lower one. The values in HSE06-D3(BJ), rev-vdW-DF2 and RPBE are such single points on r²SCAN+rVV10's structures, and not those methods' own minima or saddles. RPBE has no dispersion term, so can put a state that dispersion binds, as it does a large adsorbed molecule, far too high. Short launches in RPBE start each run, seed its spins, and print the charges of r²SCAN+rVV10's orbitals, which they then hold still. Their energies and forces, of which VASP can warn, aren't used.", "search": "Paths were searched with the potential PET-MAD (PET-MAD-S 1.6, learned from r²SCAN without spin), with D3(BJ) added. From 12 choices of reacting atoms it relaxed 160 poses with the bonds half made, tried to climb from 32 of them to saddles, and drove the bonds from 20 other starts, and found 14 paths, repeats included. The choices were of these sorts: with the molecule's In brought to an N atom bonded to two Si, and its C to a Si atom bonded to three N, across the bond between those; with the molecule's In brought to an N atom bonded to two Si, and its C to a Si atom bonded to three N; with the molecule's In brought to an N atom bonded to three Si, and its C to a Si atom bonded to three N, across the bond between those; with the molecule's In brought to an N atom bonded to three Si, and its C to a Si atom bonded to three N. A second learned potential made 90 further searches for saddles and relaxed 200 poses of the adsorbed gas. One of the lowest paths was then tried in DFT. A lower path, or another reaction altogether, may exist. Any barrier between the gas and the path's start wasn't searched for in DFT.", "zero_point_terms": "They are harmonic, from the vibrations of 18 atoms at and around the reacting bonds, with all the others held. Each is for r²SCAN+rVV10's own states, and needn't suit a method whose value is between others. DFT's are from central differences of 0.03 Å, which soften the turning of an X–H, so that a free H₂'s or HF's reads up to about 200i cm⁻¹. "}, "known_errors": ["This sort of step missed our check against measurements. Against 2 measured activation energies of water's and methanol's sticking on Si(001), with zero-point terms added, r²SCAN+rVV10 was off by 0.45 eV on average (123% of their mean size), and too low in each. On the same structures the error was 0.27 eV (74%) in HSE06-D3(BJ), 0.33 eV (92%) in rev-vdW-DF2, 0.15 eV (40%) in RPBE. An apparent activation energy of sticking is only a rough measure of the saddle's energy from the gas. No precursor was checked. These checks, and any counts of repeated searches, are from calculations in our DFT code, another code. On our DFT code's structures for 81 cases, VASP's barriers and energies differed from that code's by a mean 0.016 eV in r²SCAN+rVV10 (1.4% of their mean size), by 0.009 eV or less in HSE06-D3(BJ) and RPBE (under 1%), and by 0.031 eV in rev-vdW-DF2 (3%). In the 38 quickest of 64 cases that were repeated whole, r²SCAN+rVV10's values differed by a median 0.013 eV (1%). But three of those searches ended with another path or site, and had values up to fourfold, or 1.5 eV, apart.", "In 97 random steps of this kind, searched with one potential, a second search with twice the tries found a path more than 0.1 eV lower, or one with no barrier, in 16, where barriers averaged 0.9 eV. Three slower ones hadn't ended, and neither search can find a mechanism that wasn't among its routes.", "In our DFT code, a finer k-mesh moved barriers and reaction energies by under 0.01 eV on average (under 1%), and by 0.17 eV at most.", "Energies are electronic ones, extrapolated to no smearing, with no zero-point, thermal or entropy terms and no spin–orbit coupling. They hold for this slab and coverage, and the slab's size wasn't varied for this case."], "doubts": ["Some of these results are doubtful; see the notes after them."], "reacting_bonds": {"site_and_mechanism": "with the molecule's In brought to an N atom bonded to two Si, and its C to a Si atom bonded to three N, across the bond between those", "bonds_to_form": ["In124–N101", "C125–Si89"], "bonds_to_break": ["In124–C125"], "bonds_free_to_break_or_stay": ["N101–Si89"]}, "outcome": "No barrier was found along this path. DFT followed it downhill to the reacted state. It starts 0.42 eV below the reactants apart, with the gas's nearest atom 2.8 Å from one of the surface's.", "values": [{"quantity": "barrier from the path's start to its end", "definition": "No saddle was found, in r²SCAN+rVV10. The other methods didn't test that.", "eV": {"r²SCAN+rVV10": 0.0}}, {"quantity": "reaction energy, with further reactions", "definition": "The energy of the path's end less that of the reactants apart. It's negative where the step releases energy. The product is the minimum in which this path ends, and may not be the lowest. It isn't that of the equation as written, since other bonds have changed too (in the path's end, N74–In124, Si93–C129, N98–In124 and N104–In124 formed, and In124–C129 parted).", "eV": {"r²SCAN+rVV10": -6.03, "HSE06-D3(BJ)": -6.14, "rev-vdW-DF2": -5.61, "RPBE": -4.07}, "agreement": "The slab's 3 methods with dispersion agree on the sign, and span 0.53 eV, or 9% of r²SCAN+rVV10's value. RPBE, without dispersion, has the same sign as r²SCAN+rVV10.", "zero_point_term_to_add_eV": {"r²SCAN+rVV10": 0.15}}], "notes": ["HSE06-D3(BJ)'s exact exchange is on VASP's coarser grid (PRECFOCK = Fast). "], "states": {"about": "All of these are r²SCAN+rVV10's, unless a key names another method. An atom's number is its place in the cell, and a bonded neighbour is any atom within about 1.3 times the sum of the covalent radii, which at a saddle can be a mere contact. Energies count from the surface before the step, with any arriving gas far away. A slab's gap and edges are those of the whole thin slab at its k-points, surface states and underside included, so they aren't the material's own. Where a molecule has no bound empty level, its LUMO is a state of its box. The dipole is the whole cell's, and is positive where its positive end is on top. Bader's charges are from VASP's smooth valence density, in basins that critic2 found, and in tests lay up to 0.23 e from those of our DFT code (about 6% of Si's, and 10% of H's). ", "in_order": [{"state": "the surface before the step", "is": "a minimum", "lengths_Å": {"N101–Si89": 1.6}, "bonded_neighbours_Å": {"Si89": "N101 1.60, N83 1.70, N95 1.74", "N101": "Si89 1.60, Si65 1.68"}, "bader_charges_e": {"Si89": 2.91, "N101": -2.15}, "gap_eV": {"r²SCAN+rVV10": 2.87, "HSE06-D3(BJ)": 3.77}, "band_edges_from_the_vacuum_eV": {"r²SCAN+rVV10": {"highest_filled": -6.21, "lowest_empty": -3.34}, "HSE06-D3(BJ)": {"highest_filled": -6.76, "lowest_empty": -2.99}}, "dipole_e_Å": -1.16}, {"state": "the arriving gas", "is": "a molecule of InC₃H₉", "lengths_Å": {"In124–C125": 2.17}, "bonded_neighbours_Å": {"In124": "C125 2.17, C129 2.17, C133 2.17", "C125": "H128 1.09, H127 1.09, H126 1.09, In124 2.17"}, "bader_charges_e": {"In124": 1.19, "C125": -0.32}, "homo_lumo_gap_eV": {"r²SCAN+rVV10": 4.72, "HSE06-D3(BJ)": 5.37}}, {"state": "the path's start", "is": "no minimum, but the point from which DFT's free relaxation began, as the potential's search placed it", "energy_eV": -0.42, "lengths_Å": {"In124–N101": 3.89, "C125–Si89": 3.3, "In124–C125": 2.18, "N101–Si89": 1.6}}, {"state": "the path's end", "is": "a minimum", "energy_eV": -6.03, "lengths_Å": {"In124–N101": 2.22, "C125–Si89": 1.84, "In124–C125": 4.51, "N101–Si89": 1.71}, "bonded_neighbours_Å": {"Si89": "N101 1.71, N83 1.78, N95 1.82, C125 1.84", "N101": "Si65 1.69, Si89 1.71, In124 2.22", "In124": "C133 2.13, N101 2.22, N74 2.33, N98 2.57, N104 2.64", "C125": "H126 1.09, H128 1.09, H127 1.10, Si89 1.84"}, "bader_charges_e": {"Si89": 2.99, "N101": -2.12, "In124": 1.5, "C125": -0.78, "sum over the atoms from the gas": -0.09}, "gap_eV": {"r²SCAN+rVV10": 2.26, "HSE06-D3(BJ)": 3.13}, "dipole_e_Å": -0.66, "other_bonds_since_the_reactants": "N74–In124, Si93–C129, N98–In124 and N104–In124 formed, and In124–C129 parted"}]}, "structures": {"about": "Positions in Å of the reacting groups and the atoms that hold them, with the vacuum along +z. The slab is periodic in its plane, so two bonded atoms may be printed a cell apart. The minima and saddles are r²SCAN+rVV10's.", "the path's start": "Si65 5.08 9.18 11.64; N74 4.38 7.60 11.59; N83 4.32 12.42 11.56; Si89 3.88 11.38 12.83; Si93 7.96 9.07 12.80; N95 2.19 11.40 13.26; N98 6.32 6.18 13.04; N101 4.64 9.99 13.06; N104 2.18 6.63 13.04; In124 4.18 10.45 16.89; C125 4.19 12.41 15.95; H126 4.51 13.13 16.72; H127 3.20 12.74 15.62; H128 4.92 12.52 15.13; C129 5.85 9.09 16.68; H130 6.65 9.55 16.10; H131 5.51 8.18 16.17; H132 6.24 8.80 17.66; C133 2.54 10.06 18.27; H134 2.93 9.66 19.21; H135 1.99 10.97 18.48; H136 1.85 9.32 17.86", "the path's end": "Si65 5.10 9.22 11.56; N74 4.37 7.58 11.64; N83 4.41 12.33 11.64; Si89 3.99 11.46 13.14; Si93 7.77 9.20 13.12; N95 2.18 11.37 13.24; N98 6.27 6.28 13.05; N101 4.48 9.83 13.01; N104 2.27 6.63 13.04; In124 4.44 7.83 13.96; C125 4.50 12.28 14.71; H126 5.58 12.27 14.85; H127 4.03 11.72 15.53; H128 4.16 13.31 14.76; C129 6.96 9.14 14.80; H130 6.20 9.90 14.98; H131 6.63 8.16 15.16; H132 7.82 9.39 15.44; C133 4.12 7.22 15.98; H134 4.85 6.44 16.21; H135 4.26 8.07 16.64; H136 3.11 6.83 16.07"}, "notes_on_the_results": {"doubts": ["By the path's end, N74–In124, Si93–C129, N98–In124 and N104–In124 formed, and In124–C129 parted too. The equation doesn't show that, and the energies include it."]}, "run_times": ["search for the step's paths with the learned potential PET-MAD and D3(BJ) (136 atoms): 7,612 s on 16 vCPUs (AMD EPYC).", "first guesses at the step's saddles with the learned potential PET-MAD and D3(BJ) (136 atoms): 585 s on 16 vCPUs (AMD EPYC).", "searches for saddles and their ends with a learned potential, and not DFT, 2 runs (136 atoms): 21 to 146 s each on one shared H100.", "relaxations with a learned potential, and not DFT, 2 runs (136 atoms): 44 to 66 s each on one shared H100.", "checks of the proposed structures with the learned potential PET-MAD and D3(BJ), 2 runs (136 atoms): 31 to 147 s each on 8 vCPUs (AMD EPYC, Intel Xeon).", "r²SCAN+rVV10 relaxation in VASP, with the learned potential PET-MAD choosing the steps, 6 runs (123 to 136 atoms): 286 to 1,131 s each on 32 vCPUs (AMD EPYC, Intel Xeon).", "r²SCAN+rVV10 single point in VASP, after a rough start in RPBE, 8 runs (123 to 136 atoms): 267 to 660 s each on 32 vCPUs (AMD EPYC, Intel Xeon).", "r²SCAN+rVV10 relaxation of a molecule in VASP, with the learned potential PET-MAD choosing the steps (13 atoms): 1,842 s on 8 vCPUs (AMD EPYC).", "r²SCAN+rVV10 single point of a molecule in VASP, after a rough start in RPBE (13 atoms): 201 s on 8 vCPUs (AMD EPYC).", "r²SCAN+rVV10 search for saddles and their ends in VASP, with the learned potential PET-MAD choosing the steps (136 atoms): 2,546 s on 32 vCPUs (Intel Xeon).", "search for the lowest product with the learned potential PET-MAD and D3(BJ) (136 atoms): 950 s on 16 vCPUs (AMD EPYC).", "rev-vdW-DF2 single point of a molecule in VASP, after a rough start in RPBE (13 atoms): 94 s on 8 vCPUs (Intel Xeon).", "RPBE single point of a molecule in VASP, after a rough start in RPBE (13 atoms): 39 s on 8 vCPUs (AMD EPYC).", "HSE06-D3(BJ) single point of a molecule in VASP, after a rough start in RPBE (13 atoms): 58 s on 8 vCPUs (Intel Xeon).", "rev-vdW-DF2 single point in VASP, after a rough start in RPBE, 2 runs (123 to 136 atoms): 155 to 270 s each on 16 vCPUs (AMD EPYC, Intel Xeon).", "RPBE single point in VASP, after a rough start in RPBE, 2 runs (123 to 136 atoms): 122 to 212 s each on 16 vCPUs (AMD EPYC, Intel Xeon).", "HSE06-D3(BJ) single point in VASP, after a rough start in RPBE, 2 runs (123 to 136 atoms): 502 to 607 s each on 32 vCPUs (AMD EPYC).", "r²SCAN+rVV10 force constants by finite differences in VASP, 2 runs (123 to 136 atoms): 3,670 to 12,779 s each on 32 vCPUs (AMD EPYC).", "r²SCAN+rVV10 force constants by finite differences in VASP (13 atoms): 3,836 s on 8 vCPUs (Intel Xeon)."]}